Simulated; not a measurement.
{"formula": "BiInAl2Se6", "space_group": "C2/c", "property": "effective masses", "method": {"name": "r²SCAN+rVV10 without spin–orbit coupling or phonons, as the bare bands' conductivity masses, averaged over each edge's carriers at 300 K", "program": "The DFT code and BoltzTraP2 26.3.1", "known_error": "In our tests against HSE06 with spin–orbit coupling, r²SCAN's mean masses were 8% off for the electrons of 12 semiconductors and 13% off for the holes of nine, which were mostly too light."}, "notes": ["A carrier's mass is the harmonic mean over directions.", "The distance to the next band is the least at one k-point, among the states within 0.1 eV of the edge.", "Spin–orbit coupling on its heavy atoms can change the masses markedly.", "Coordinates of k are in the reciprocal axes of the conventional cell."], "caution": "The crystal's structure or ground state is in some doubt; see the notes after the results.", "structure": {"cell": {"a": 12.865, "b": 12.206, "c": 6.841, "beta": 101.76}, "sites": [["Bi", "4e", 0, 0.1012, 0.25], ["In", "4e", 0, 0.7186, 0.25], ["Al", "8f", 0.1868, 0.4138, 0.2966], ["Se", "8f", 0.1224, 0.0978, 0.655], ["Se", "8f", 0.1321, 0.2537, 0.1039], ["Se", "8f", 0.1387, 0.4205, 0.6169]], "relaxed_in": "r²SCAN+rVV10", "starting_structure": "a calculated one from the Alexandria database"}, "values": {"electron_mass_mₑ": 0.88, "electron_masses_by_direction_mₑ": {"at 9° from [10−1]": 0.5, "at 26° from [101]": 1.1, "along b": 1.8}, "electron_density_of_states_mass_mₑ": 1.6, "effective_density_of_conduction_states_at_300_K_per_cm3": 5.1e+19, "conduction_bottom_at": "near k = (0.48, 0, −0.4)", "distance_to_the_next_conduction_band_eV": 0.48, "hole_mass_mₑ": 0.82, "hole_masses_by_direction_mₑ": {"at 10° from the normal to the bc plane": 0.52, "along b": 0.99, "at 10° from c": 1.4}, "hole_density_of_states_mass_mₑ": 0.86, "effective_density_of_valence_states_at_300_K_per_cm3": 2e+19, "valence_top_at": "zone-boundary point k = (1, 0, 0)", "distance_to_the_next_valence_band_eV": 0.19}, "ground_state": {"method": "r²SCAN+rVV10", "program": "dft", "energy_above_hull_meV_per_atom": 56, "magnetic_order": "none"}, "notes_on_the_results": {"notes": ["The remaining notes are on the crystal's structure and ground state.", "Spin–orbit coupling narrows the gap in r²SCAN+rVV10 little, if at all. In our tests on such compounds of Pb, Bi or Po, that gap was typically 20 to 30% narrower than HSE06's, which may itself be too wide."]}, "run_times": {"this_property": ["r²SCAN+rVV10 single point with band energies, 6 runs (20 atoms, 24 k-points): from 14 s (bands at 31 k-points) to 54 s (bands at 320 k-points) on 16 vCPUs (AMD EPYC), summing to 3.4 min.", "r²SCAN+rVV10 single point with band energies (20 atoms, 24 k-points, bands at 1 k-point): 21 s on 4 vCPUs (AMD EPYC).", "BoltzTraP2, band interpolation and Boltzmann transport (20 atoms, 5 bands, 570 irreducible k-points): 17 s on 4 vCPUs (AMD EPYC).", "Together these used 57 vCPU-minutes."]}}